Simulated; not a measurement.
{"title": "On fluorinated monoclinic HfO₂(-111), with 18.3 F per nm², one Hf atom takes 4 tfac in exchange for the surface's halide", "sort": "ligand exchange", "process": "A model of a step in thermal atomic layer etching. Materials and reagents are varied systematically, so this pair needn't be a known or workable etch.", "surface": "fluorinated monoclinic HfO₂(-111), with 18.3 F per nm². The reacting atom is one of the top Hf atoms, chosen for its bonds to F. As prepared it has 5 F and 3 O as neighbours, of which 1 F is terminal. But the starting surface here is a rebuilt form that a search found, 1.19 eV below the prepared one in r²SCAN+rVV10, in which the Hf atom has already come out onto the surface, 6.3 Å from its site, and has 6 F as neighbours. An O and an F have also traded sites 8 Å from that atom, which gives 0.2 eV of that gain.", "notation": "Each energy is that of its equation's right side less the left, so it's negative where energy is released. What isn't in square brackets is a gas. tfac is trifluoroacetylacetonate.", "series": [{"series": "On fluorides and fluorinated surfaces, a metal atom takes 4 tfac in exchange for the surface's halide", "what_changes": "the surface", "here": "fluorinated monoclinic HfO₂(-111), with 18.3 F per nm²"}, {"series": "On fluorinated monoclinic HfO₂(-111), with 18.3 F per nm², one Hf atom takes 4 of an anionic ligand in exchange for the surface's halide", "what_changes": "the ligand", "here": "tfac"}, {"series": "On fluorinated monoclinic HfO₂(-111), with 18.3 F per nm², one Hf atom takes one tfac after another", "what_changes": "their number", "here": 4}, {"series": "On fluorides and fluorinated surfaces, a metal atom takes as many tfac as its valence", "what_changes": "the surface", "here": "fluorinated monoclinic HfO₂(-111), with 18.3 F per nm²"}], "method": {"slab": "The slab was cut from the bulk crystal, with 3 trilayers, of which the lowest is held. Some of the top layer's O were each exchanged for two F, at places that were sought with the learned potential PET-MAD and ranked in r²SCAN+rVV10. That layer is an oxyfluoride, with about a quarter of the F below the surface. Its back has the same ending, which is held too. For this record DFT relaxed all but the 48 held atoms of the slab's 132 (Hf₃₆O₄₈F₄₈), in a periodic cell of 11.87 by 12.09 Å at 114° (1.31 nm²) that is 30 Å high.", "dft": "Plane-wave PAW DFT in our DFT code, with a cutoff of 570 eV (around which the plane waves fade out), the Γ point alone, Gaussian smearing of 0.02 eV and a dipole correction. Each gas is one molecule in a box, at the same cutoff. Structures were converged on r²SCAN+rVV10's own forces, to 0.03 eV/Å unless a doubt says otherwise, by our optimiser, in which a learned potential only chooses the next point. Each energy is then a single point with a search for lower electronic states, magnetic ones included. The values in HSE06-D3(BJ), rev-vdW-DF2, RPBE and ωB97M-V are such single points on r²SCAN+rVV10's structures, and not those methods' own minima or saddles. RPBE has no dispersion term, so can put a state that dispersion binds, as it does a large adsorbed molecule, far too high.", "search": "Each changed surface was searched with the potential PET-MAD-S 1.6, learned from r²SCAN without spin, with D3(BJ) added, in 528 to 816 relaxations from random starts, short hot dynamics, ligands placed anew and hops of anions. Only forms in which every ligand is whole and bonded to the reacting atom, and no other metal atom has moved by over 1.6 Å, were counted. Those counts include a deeper search, from new starts and with more moves of anions, for the starting surface, the surface with 3 tfac on its Hf atom and 3 F fewer, the surface with 4 tfac on its Hf atom and 4 F fewer and the surface without its Hf atom and 4 F. The prepared surface stays the start unless DFT puts another form over 0.1 eV lower. For the surface with 3 tfac on its Hf atom and 3 F fewer, DFT also relaxed a form that was found from another start, or on the matching slab of Zr. For the surface with 4 tfac on its Hf atom and 4 F fewer, DFT also relaxed a form that was found from another start, or on the matching slab of Zr. A further search began from a form of the state before that DFT had relaxed. More starts were then made from these states' forms and their relatives' (with other ligands, or more or fewer, on this slab or a like one), and most were first relaxed and ranked with a second learned potential. Such a start led DFT to the given form of [the starting surface], [the surface with 3 tfac on its Hf atom and 3 F fewer] and [the surface without its Hf atom and 4 F]. This record's counts and times leave out that ranking, and the starts that weren't kept. Molecules' shapes and spins were searched with the learned potential OrbMol-v2. DFT relaxed the lowest one or few of each, and its own lowest is given. A lower form may exist."}, "known_errors": ["This sort missed our check against the temperatures at which chlorosilanes and TiCl₄ begin to etch fluoride powders, which tests only an order. Over 17 cases, the energy of an atom's whole removal from one flat face in r²SCAN+rVV10 put 28 of 38 like pairs (74%) in the measured order, where the mark was 75% and chance gives 50%. Those cases rest on seven slabs, and no other ligand or sort of surface was tested.", "A search with twice the effort and another seed led DFT to a form of one of the changed surfaces over 0.1 eV lower in 11 of 46 repeated cases (by up to 1.33 eV). Those repeats were made without any deeper search. On halides, slabs with 1.5 to 2.1 times the atoms changed 12 cases' energies by 0.076 eV on average (2.1% of their mean size), and by at most 0.22. VASP, on the same structures and where it found the same total moments, changed 26 cases' energies by 0.035 eV on average (1.3% of their mean size), and by at most 0.18. A finer k-mesh changed 24 cases' energies by 0.007 eV on average (0.2% of their mean size), and by at most 0.08.", "With two or more ligands on the atom, one search alone can miss a far lower form. ", "Molecules and crystals passed our check of the changes between like cases, against measured or tabulated enthalpies, which include the vibrations that these energies lack. r²SCAN+rVV10's mean errors, with their shares of the enthalpies' mean size, were 0.17 eV (5%) for 19 sublimations of halides, 0.10 eV (9%) for 13 gaseous dimers and adducts, 0.31 eV (33%) for 9 gas reactions that each exchange two to four F for Cl (half of it from InF₃ alone) and 0.33 eV (35%) for 4 reactions that form gaseous acetylacetonates. In the first two groups its values mostly lie above the enthalpies. On r²SCAN+rVV10's structures the four shares were 4, 8, 50 and 52% in HSE06-D3(BJ); 11, 10, 39 and 46% in rev-vdW-DF2; 43, 42, 41 and 53% in RPBE; 4, 5, 35 and 24% in ωB97M-V.", "Energies are electronic ones, extrapolated to no smearing, with no zero-point, thermal or entropy terms and no spin–orbit coupling. They hold for this slab and coverage, and the slab's size wasn't varied for this case.", "These are differences between minima. No barrier was calculated, nor any decomposition of the ligands, and each gas is the one written molecule, though some would condense or form larger ones."], "doubts": ["Some of these results are doubtful; see the notes after them."], "values": [{"quantity": "energy to take up the last ligand from its acid", "definition": "[the surface with 3 tfac on its Hf atom and 3 F fewer] + Htfac → [the surface with 4 tfac on its Hf atom and 4 F fewer] + HF", "eV": {"r²SCAN+rVV10": 0.42, "rev-vdW-DF2": 0.61, "ωB97M-V": 0.3}}, {"quantity": "energy for the atom to leave with its ligands", "definition": "[the surface with 4 tfac on its Hf atom and 4 F fewer] → [the surface without its Hf atom and 4 F] + Hf(tfac)₄", "eV": {"r²SCAN+rVV10": 3.5, "HSE06-D3(BJ)": 3.2, "rev-vdW-DF2": 2.44, "ωB97M-V": 3.6}}, {"quantity": "energy for the atom to leave as its plain halide", "definition": "[the starting surface] → [the surface without its Hf atom and 4 F] + HfF₄", "eV": {"r²SCAN+rVV10": 2.78, "HSE06-D3(BJ)": 2.59, "rev-vdW-DF2": 2.19, "RPBE": 1.03, "ωB97M-V": 2.87}, "agreement": "The 4 methods with dispersion agree on the sign, and span 0.68 eV, or 24% of r²SCAN+rVV10's value. RPBE, without dispersion, has the same sign as r²SCAN+rVV10."}, {"quantity": "energy of the whole removal from this site", "definition": "[the starting surface] + 4 Htfac → [the surface without its Hf atom and 4 F] + Hf(tfac)₄ + 4 HF", "eV": {"r²SCAN+rVV10": 2.43, "HSE06-D3(BJ)": 2.37, "rev-vdW-DF2": 2.27, "RPBE": 2.7, "ωB97M-V": 2.11}, "agreement": "The 4 methods with dispersion agree on the sign, and span 0.32 eV, or 13% of r²SCAN+rVV10's value. RPBE, without dispersion, has the same sign as r²SCAN+rVV10."}], "notes": ["With 3 tfac, 1 of the surface's own O has changed site. That state's energy includes this, on which the methods can differ much.", "With 3 tfac, the Hf atom has moved 6.6 Å from its place in the rebuilt surface.", "With 4 tfac, 1 of the surface's own O has changed site. That state's energy includes this, on which the methods can differ much.", "With 4 tfac, the Hf atom has moved 6.5 Å from its place in the rebuilt surface.", "With 4 tfac, a ligand is mainly bonded to a neighbouring Hf atom."], "states": {"about": "All of these are r²SCAN+rVV10's, unless a key names another method. An atom's number is its place in the cell, and a bonded neighbour is any atom within about 1.3 times the sum of the covalent radii. A slab's gap and edges are those of the whole thin slab at its k-points, surface states and underside included, so they aren't the material's own. Where a molecule has no bound empty level, its LUMO is a state of its box. The dipole is the whole cell's, and is positive where its positive end is on top. Numbers differ from state to state. Positions are those of the reacting atom, its ligands and their bonded neighbours, or of the atoms around a vacancy, with the vacuum along +z.", "each": [{"state": "the starting surface", "formula": "Hf₃₆O₄₈F₄₈", "other_starts_relaxed_by_dft_lie_higher_by_eV": [0.22, 0.35, 0.62, 0.67, 0.68, 0.76, 0.77, 0.9, 1.19], "bonded_neighbours_Å": {"Hf112": "F127 1.88, F131 1.89, F95 1.89, F125 2.19, F130 2.20, F128 2.22"}, "bonds_that_tie_it_to_the_surface_Å": {"Hf112": [2.19, 2.2, 2.22]}, "bader_charges_e": {"Hf112": 2.85}, "gap_eV": {"r²SCAN+rVV10": 5.09, "HSE06-D3(BJ)": 6.27}, "band_edges_from_the_vacuum_eV": {"r²SCAN+rVV10": {"highest_filled": -9.91, "lowest_empty": -4.83}, "HSE06-D3(BJ)": {"highest_filled": -10.78, "lowest_empty": -4.51}}, "dipole_e_Å": -0.24, "positions_Å": "F95 0.26 -3.77 18.75; Hf112 -0.50 -2.18 18.07; F125 -1.22 -0.74 16.59; F127 -1.98 -1.86 19.19; F128 0.85 -2.43 16.33; F130 -1.84 -3.41 16.84; F131 0.70 -0.86 18.68"}, {"state": "the surface with 3 tfac on its Hf atom and 3 F fewer", "formula": "Hf₃₆C₁₅H₁₂O₅₄F₅₄", "other_starts_relaxed_by_dft_lie_higher_by_eV": [0.09, 0.52, 0.54, 0.57, 1.03, 1.25, 2.2, 2.48, 2.49, 2.51], "bonded_neighbours_Å": {"Hf111": "O144 2.08, O139 2.09, O153 2.10, O158 2.10, O130 2.12, F128 2.09, F125 2.13"}, "bonds_that_tie_it_to_the_surface_Å": {"Hf111": [2.09, 2.13]}, "ligands'_bonds_to_metal_atoms_Å": ["tfac: O130–Hf111 2.12, O139–Hf111 2.09", "tfac: O144–Hf111 2.08, O153–Hf111 2.10", "tfac: O158–Hf111 2.10, O167–Hf112 2.06"], "rise_from_its_starting_place_Å": -0.03, "bader_charges_e": {"Hf111": 2.84, "O130": -1.22, "O139": -1.23, "O144": -1.23, "O153": -1.23, "O158": -1.24, "O167": -1.25, "sum over the ligands": -1.87}, "gap_eV": {"r²SCAN+rVV10": 3.3, "HSE06-D3(BJ)": 4.11}, "dipole_e_Å": 1.06}, {"state": "the surface with 4 tfac on its Hf atom and 4 F fewer", "formula": "Hf₃₆C₂₀H₁₆O₅₆F₅₆", "other_starts_relaxed_by_dft_lie_higher_by_eV": [0.09, 0.17, 0.87, 0.92, 0.93, 1.18, 1.98, 1.99, 2.17, 2.25], "bonded_neighbours_Å": {"Hf111": "O138 2.07, O152 2.08, O143 2.15, O129 2.16, O157 2.22, O171 2.47, F115 2.13, F116 2.14"}, "bonds_that_tie_it_to_the_surface_Å": {"Hf111": [2.13, 2.14]}, "ligands'_bonds_to_metal_atoms_Å": ["tfac: O129–Hf111 2.16, O138–Hf111 2.07", "tfac: O143–Hf111 2.15, O152–Hf111 2.08", "tfac: O157–Hf111 2.22, O166–Hf112 2.03", "tfac: O171–Hf111 2.47, O180–Hf113 2.03"], "rise_from_its_starting_place_Å": 0.01, "bader_charges_e": {"Hf111": 2.87, "O129": -1.19, "O138": -1.24, "O143": -1.21, "O152": -1.24, "O157": -1.22, "O166": -1.25, "O171": -1.2, "O180": -1.25, "sum over the ligands": -2.61}, "gap_eV": {"r²SCAN+rVV10": 2.84, "HSE06-D3(BJ)": 3.63}, "band_edges_from_the_vacuum_eV": {"r²SCAN+rVV10": {"highest_filled": -6.06, "lowest_empty": -3.23}, "HSE06-D3(BJ)": {"highest_filled": -6.5, "lowest_empty": -2.87}}, "dipole_e_Å": 1.37, "positions_Å": "Hf111 0.59 5.96 18.08; Hf112 4.88 7.09 15.01; Hf113 -0.69 10.69 15.10; F115 -0.15 6.89 16.32; F116 1.52 5.07 16.38; O129 1.67 7.81 18.34; C130 2.00 8.42 19.39; C131 2.72 9.76 19.16; F132 3.26 9.82 17.95; F133 3.69 9.96 20.06; F134 1.84 10.77 19.28; C135 1.76 8.02 20.70; C136 1.04 6.87 21.03; C137 0.83 6.46 22.45; O138 0.53 6.09 20.15; H139 2.14 8.64 21.50; H140 -0.22 6.26 22.61; H141 1.18 7.22 23.15; H142 1.37 5.53 22.62; O143 0.57 3.86 18.54; C144 -0.35 3.00 18.71; C145 0.14 1.61 19.16; F146 0.90 1.74 20.26; F147 0.88 1.01 18.22; F148 -0.87 0.79 19.47; C149 -1.71 3.19 18.57; C150 -2.21 4.46 18.24; C151 -3.67 4.72 18.21; O152 -1.43 5.44 17.99; H153 -2.40 2.38 18.74; H154 -3.87 5.69 17.75; H155 -4.05 4.74 19.24; H156 -4.21 3.93 17.69; O157 2.72 5.52 18.50; C158 3.68 5.63 19.29; C159 3.68 4.72 20.54; F160 2.57 3.99 20.64; F161 3.79 5.45 21.68; F162 4.73 3.88 20.52; C163 4.79 6.47 19.23; C164 5.21 7.34 18.22; C165 6.25 8.35 18.54; O166 4.74 7.31 17.02; H167 5.39 6.50 20.13; H168 6.39 8.46 19.61; H169 5.98 9.30 18.09; H170 7.19 8.06 18.07; O171 -0.83 7.94 18.48; C172 -1.45 8.70 19.24; C173 -2.14 8.08 20.49; F174 -3.34 8.62 20.73; F175 -1.39 8.30 21.60; F176 -2.30 6.76 20.37; C177 -1.58 10.10 19.20; C178 -1.10 11.03 18.27; C179 -1.12 12.47 18.63; O180 -0.60 10.72 17.13; H181 -2.08 10.54 20.05; H182 -1.50 12.63 19.64; H183 -1.74 13.03 17.92; H184 -0.11 12.87 18.53"}, {"state": "Htfac", "formula": "C₅H₅O₂F₃", "bonded_neighbours_Å": {"H1": "O11 1.02"}, "bader_charges_e": {"H1": 0.65, "O11": -1.19}}, {"state": "HF", "formula": "HF", "bonded_neighbours_Å": {"H1": "F2 0.92"}, "bader_charges_e": {"H1": 0.72, "F2": -0.72}}, {"state": "the surface without its Hf atom and 4 F", "formula": "Hf₃₅O₄₈F₄₄", "other_starts_relaxed_by_dft_lie_higher_by_eV": [0.29, 0.32, 0.35, 0.35, 0.69, 0.93, 1.0, 1.0, 1.02, 1.18], "bonded_neighbours_Å": {"F124": "Hf105 1.89", "F126": "Hf111 1.89", "F121": "Hf103 1.89", "Hf105": "F124 1.89, F100 2.22, O93 2.11, O110 2.14, O88 2.18, O86 2.21, O80 2.23", "F123": "Hf106 1.90", "Hf112": "F127 1.87, F116 2.10, F99 2.22, F113 2.43, O85 2.05, O110 2.12, O88 2.14", "Hf106": "F123 1.90, F119 2.18, O89 2.10, O108 2.12, O85 2.14, O91 2.23, O79 2.27"}, "gap_eV": {"r²SCAN+rVV10": 5.04, "HSE06-D3(BJ)": 6.23}, "dipole_e_Å": -0.01, "positions_Å": "Hf105 -3.50 9.35 14.50; Hf106 2.61 13.06 14.53; Hf112 -0.61 10.79 15.18; F121 -6.46 10.78 16.63; F123 2.82 12.85 16.41; F124 -3.72 9.42 16.38; F126 -7.11 7.24 16.94"}, {"state": "Hf(tfac)₄", "formula": "HfC₂₀H₁₆O₈F₁₂", "other_starts_relaxed_by_dft_lie_higher_by_eV": [0.0], "bonded_neighbours_Å": {"Hf1": "8 O at 2.14 to 2.20"}, "bader_charges_e": {"Hf1": 2.81, "O2": -1.22, "O11": -1.23, "O16": -1.22, "O25": -1.23, "O30": -1.21, "O39": -1.24, "O44": -1.22, "O53": -1.23}, "homo_lumo_gap_eV": {"r²SCAN+rVV10": 3.38, "HSE06-D3(BJ)": 4.22}, "positions_Å": "Hf1 10.00 9.91 11.17; O2 8.51 9.09 9.77; C3 8.64 8.41 8.72; C4 7.33 8.28 7.93; F5 7.47 7.60 6.79; F6 6.86 9.50 7.61; F7 6.40 7.67 8.67; C8 9.78 7.78 8.25; C9 10.95 7.77 9.03; C10 12.17 7.05 8.55; O11 11.05 8.35 10.15; H12 9.75 7.24 7.32; H13 12.58 6.44 9.36; H14 12.93 7.80 8.31; H15 11.98 6.44 7.67; O16 10.53 10.81 9.24; C17 9.88 11.53 8.44; C18 10.58 11.70 7.08; F19 11.77 12.29 7.24; F20 10.79 10.50 6.52; F21 9.86 12.44 6.22; C22 8.68 12.17 8.67; C23 8.09 12.14 9.95; C24 6.82 12.87 10.21; O25 8.59 11.51 10.93; H26 8.22 12.75 7.89; H27 6.02 12.13 10.35; H28 6.90 13.43 11.14; H29 6.54 13.53 9.40; O30 12.02 10.63 11.29; C31 12.73 11.04 12.24; C32 14.22 11.09 11.89; F33 14.98 11.50 12.92; F34 14.66 9.88 11.52; F35 14.43 11.93 10.87; C36 12.31 11.45 13.49; C37 10.94 11.50 13.80; C38 10.48 12.04 15.11; O39 10.03 11.11 13.00; H40 13.03 11.79 14.22; H41 10.02 11.22 15.68; H42 11.29 12.47 15.70; H43 9.70 12.78 14.95; O44 10.92 8.59 12.67; C45 10.51 8.16 13.78; C46 11.61 7.50 14.62; F47 11.17 7.05 15.81; F48 12.15 6.47 13.96; F49 12.60 8.38 14.87; C50 9.22 8.21 14.28; C51 8.17 8.68 13.47; C52 6.75 8.63 13.96; O53 8.34 9.15 12.31; H54 9.00 7.80 15.25; H55 6.13 8.13 13.22; H56 6.38 9.66 14.04; H57 6.66 8.14 14.92"}, {"state": "HfF₄", "formula": "HfF₄", "bonded_neighbours_Å": {"Hf1": "F5 1.89, F2 1.89, F4 1.89, F3 1.89"}, "bader_charges_e": {"Hf1": 2.78, "F5": -0.69}}]}, "notes_on_the_results": {"doubts": ["In the surface with 3 tfac on its Hf atom and 3 F fewer the ligands come within 2.7 Å of their periodic images, so its energy is that of a crowded layer.", "In the surface with 3 tfac on its Hf atom and 3 F fewer, 4 atoms that lay over 6 Å from the site have moved by over 0.9 Å, so its energy includes a wider rearrangement, and may depend on the cell.", "In the surface with 4 tfac on its Hf atom and 4 F fewer the ligands come within 2.4 Å of their periodic images, so its energy is that of a crowded layer.", "In the surface with 4 tfac on its Hf atom and 4 F fewer, 4 atoms that lay over 6 Å from the site have moved by over 0.9 Å, so its energy includes a wider rearrangement, and may depend on the cell."]}, "run_times": ["r²SCAN+rVV10 relaxation in our DFT code, with the learned potential PET-MAD choosing the steps, 66 runs (127 to 184 atoms): 49 to 769 s each on 16 vCPUs (AMD EPYC, AMD EPYC 9755, Intel Xeon).", "r²SCAN+rVV10 single point in our DFT code, with a search for lower electronic states, 66 runs (127 to 184 atoms): 107 to 1,206 s each on 16 vCPUs (AMD EPYC, AMD EPYC 9755, Intel Xeon, Intel Xeon 6975P-C, Intel Xeon Platinum 8488C).", "search for low forms with the learned potential PET-MAD and D3(BJ), 18 runs (127 to 184 atoms): 1,210 to 8,606 s each on 16 vCPUs (AMD EPYC, Intel Xeon).", "search for low forms with the learned potential PET-MAD and D3(BJ), 2 runs (132 atoms): 2,645 to 3,143 s each on 32 vCPUs (AMD EPYC).", "rev-vdW-DF2 single point in our DFT code, with a search for lower electronic states, 5 runs (127 to 184 atoms): 71 to 200 s each on 16 vCPUs (AMD EPYC, AMD EPYC 9755).", "RPBE single point in our DFT code, with a search for lower electronic states, 5 runs (127 to 184 atoms): 51 to 157 s each on 16 vCPUs (AMD EPYC, AMD EPYC 9755).", "HSE06-D3(BJ) single point in our DFT code, with a search for lower electronic states, 5 runs (127 to 184 atoms): 23 to 31 s each on one H100.", "ωB97M-V single point in our DFT code, with a search for lower electronic states, 5 runs (127 to 184 atoms): 56 to 85 s each on one H100.", "search for a molecule's low forms with the learned potential OrbMol-v2, 4 runs (2 to 57 atoms): 16 to 464 s each on 8 vCPUs (AMD EPYC, Intel Xeon).", "r²SCAN+rVV10 relaxation of a molecule in our DFT code, with the learned potential OrbMol-v2 choosing the steps, 5 runs (2 to 57 atoms): 12 to 250 s each on 16 vCPUs (AMD EPYC, Intel Xeon).", "r²SCAN+rVV10 single point of a molecule in our DFT code, with a search for lower electronic states, 3 runs (15 to 57 atoms): 43 to 143 s each on 16 vCPUs (AMD EPYC).", "rev-vdW-DF2 single point of a molecule in our DFT code, with a search for lower electronic states, 2 runs (15 to 57 atoms): 20 to 53 s each on 16 vCPUs (AMD EPYC).", "RPBE single point of a molecule in our DFT code, with a search for lower electronic states, 2 runs (15 to 57 atoms): 10 to 35 s each on 16 vCPUs (AMD EPYC).", "HSE06-D3(BJ) single point of a molecule in our DFT code, with a search for lower electronic states, 3 runs (5 to 57 atoms): 11 to 22 s each on one H200.", "ωB97M-V single point of a molecule in our DFT code, with a search for lower electronic states, 2 runs (15 to 57 atoms): 22 to 36 s each on one H200.", "r²SCAN+rVV10 single point of a molecule in our DFT code, with a search for lower electronic states, 2 runs (2 to 5 atoms): 32 to 57 s each on 8 vCPUs (AMD EPYC).", "rev-vdW-DF2 single point of a molecule in our DFT code, with a search for lower electronic states, 2 runs (2 to 5 atoms): 18 to 22 s each on 8 vCPUs (AMD EPYC).", "RPBE single point of a molecule in our DFT code, with a search for lower electronic states, 2 runs (2 to 5 atoms): 9 to 11 s each on 8 vCPUs (AMD EPYC).", "HSE06-D3(BJ) single point of a molecule in our DFT code, with a search for lower electronic states (2 atoms): 19 s on 8 vCPUs (AMD EPYC).", "ωB97M-V single point of a molecule in our DFT code, with a search for lower electronic states (2 atoms): 66 s on 8 vCPUs (AMD EPYC).", "ωB97M-V single point of a molecule in our DFT code, with a search for lower electronic states (5 atoms): 17 s on one H100."]}